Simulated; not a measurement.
{"material": "amorphous Ba₀.₅Y₀.₅O₁.₀₇N₀.₁₂ on Si", "family": "amorphous insulators on silicon, germanium and other cubic channels", "design": {"channel": "Si", "host": "Y", "guest": "Ba", "share": 0.5, "nitrogen": 0.1}, "what": "one periodic stack of amorphous Ba₀.₅Y₀.₅O₁.₀₇N₀.₁₂ and Si(001), with two interfaces", "formula": "Ba23Y23N7O63Si88", "method": "A stack is periodic, with two abrupt interfaces on Si(001), and has no native oxide, interlayer, hydrogen or fixed charge. The insulator has just enough extra anions to take the electrons of the faces' cut bonds. The insulator was melted and quenched between the faces by the learned potential PET-MAD, with every mass set to 25 u, under restraints that keep the channel whole, its back bonds free of anions, the anions apart and the film unpolarised. Then r²SCAN relaxed it for up to about eight steps at one k-point, with the channel's inner planes held, and lined up the two sides by the potentials at their atoms. The insulator's edges are medians over 6 cells of the glass alone, which PET-MAD quenched and r²SCAN relaxed. They are from PBE0 with 1/ε∞ of exact exchange, in one snapshot of PET-MAD's zero-point and 300 K vibrations. The channel's edges are HSE06's at r²SCAN's lattice, with the valence edge raised as spin–orbit coupling raises r²SCAN's. The code is our DFT code, but for the channel's lattice and spin–orbit shift and the glass's ε∞, which are VASP's.", "check_against_measurements": {"summary": "This method failed its check, against internal photoemission from one group on 12 channels and photoemission from seven groups on silicon. Between channels, a change in the insulator's conduction edge over the channel's valence edge was 0.68 eV off (root mean square), where 0.5 was allowed and predicting no change gives 0.70. A change of insulator was 0.69 eV off for electrons, against 0.64, and 0.87 for holes, against 0.92. Without silica, both were about twice as far off as predicting no change. Against internal photoemission, the conduction edges of insulators other than silica lay 0.5 eV too low on silicon, on average, and 0.5 eV too high on germanium. Barriers for holes were 0.7 eV too high on average, and Al₂O₃'s and HfO₂'s on silicon 0.9 to 2.3 eV too high. Nine of the alloy channels weren't compared, SiGe among them. The channel's gap, which the barrier for electrons subtracts, is unchecked, as are the density, the permittivity and the bonds.", "properties": {}}, "caveats": ["The potential feels no long-range field, and it sets where the ions near the interface end up, and so the interface's dipole. Melting eight pairs again in r²SCAN moved their mean barriers by up to 0.7 eV, and the standard errors leave that out.", "A stack has a gap if r²SCAN gives it over 0.3 eV at its one k-point. The others are averaged in, and the mean is unsound if they are the majority.", "By our own rule, a cell is partly crystallised if its cations' strongest Bragg peak is over half a perfect crystal's. Glassy ones have 0.15 to 0.4 of it, and some lie between.", "The hybrid's gaps of these glasses can miss those of real films by about 2 eV either way. Silica's is 9.9 eV against a measured 8.9 (Afanas'ev and Stesmans, 2000)."], "against_photoemission": "This very pair wasn't compared. In the check's Y₂O₃ on Si, the insulator's conduction edge over the channel's valence edge is 0.13 eV below the median of 2 series of measurements (whose values span 0.4 eV), and the barrier for holes is 0.14 eV below the median of 2 series of measurements (whose values span 0.8 eV). Nitrogen moves the valence edge, and this design may miss by another amount.", "this_stack": {"electron_barrier_ev": 1.252, "hole_barrier_ev": 0.896, "r2scan_gap_at_one_k_point_ev": 0.02}, "mean_of_all_stacks": {"electron_barrier_ev": 1.004, "hole_barrier_ev": 1.142, "percent_with_a_gap": 70.0}, "partly_crystallised": false, "strongest_bragg_peak_of_the_cations": 0.203, "mean_atom_of_the_channel_faces": {"bonds_to_insulator_anions": 1.875, "bonds_to_insulator_cations": 0.0, "bonds_along_the_face": 0.125, "share_with_under_four_bonds": 0.0}, "largest_force_left_ev_angstrom": 0.105, "quench_ps": 13.8, "structure_from_learned_potential": {"lattice_angstrom": [[10.88, 0.0, 0.0], [0.0, 10.88, 0.0], [0.0, 0.0, 35.024]], "sites_fractional": [["Si", 0.0188, 0.0205, 0.3845], ["Si", 0.2272, 0.234, 0.3877], ["Si", 0.0151, 0.5269, 0.3895], ["Si", 0.2062, 0.7437, 0.3924], ["Si", 0.5288, 0.0195, 0.3904], ["Si", 0.7421, 0.225, 0.3955], ["Si", 0.5096, 0.5208, 0.3905], ["Si", 0.7267, 0.7344, 0.3891], ["Si", 0.1182, 0.3771, 0.35], ["Si", 0.3799, 0.1261, 0.3527], ["Si", 0.1238, 0.8781, 0.3472], ["Si", 0.3669, 0.636, 0.3538], ["Si", 0.6276, 0.3727, 0.3553], ["Si", 0.8714, 0.1286, 0.3497], ["Si", 0.6269, 0.8789, 0.3497], ["Si", 0.8719, 0.6277, 0.3503], ["Si", 0.9977, 0.2516, 0.3105], ["Si", 0.2558, 0.0024, 0.3112], ["Si", 0.9967, 0.7508, 0.3103], ["Si", 0.2504, 0.5026, 0.3127], ["Si", 0.5017, 0.2532, 0.3128], ["Si", 0.7519, 0.0001, 0.3105], ["Si", 0.4974, 0.7512, 0.312], ["Si", 0.7489, 0.4969, 0.3124], ["Si", 0.125, 0.125, 0.2718], ["Si", 0.375, 0.375, 0.2718], ["Si", 0.125, 0.625, 0.2718], ["Si", 0.375, 0.875, 0.2718], ["Si", 0.625, 0.125, 0.2718], ["Si", 0.875, 0.375, 0.2718], ["Si", 0.625, 0.625, 0.2718], ["Si", 0.875, 0.875, 0.2718], ["Si", 0.0, 0.0, 0.233], ["Si", 0.25, 0.25, 0.233], ["Si", 0.0, 0.5, 0.233], ["Si", 0.25, 0.75, 0.233], ["Si", 0.5, 0.0, 0.233], ["Si", 0.75, 0.25, 0.233], ["Si", 0.5, 0.5, 0.233], ["Si", 0.75, 0.75, 0.233], ["Si", 0.125, 0.375, 0.1941], ["Si", 0.375, 0.125, 0.1941], ["Si", 0.125, 0.875, 0.1941], ["Si", 0.375, 0.625, 0.1941], ["Si", 0.625, 0.375, 0.1941], ["Si", 0.875, 0.125, 0.1941], ["Si", 0.625, 0.875, 0.1941], ["Si", 0.875, 0.625, 0.1941], ["Si", 0.0, 0.25, 0.1553], ["Si", 0.25, 0.0, 0.1553], ["Si", 0.0, 0.75, 0.1553], ["Si", 0.25, 0.5, 0.1553], ["Si", 0.5, 0.25, 0.1553], ["Si", 0.75, 0.0, 0.1553], ["Si", 0.5, 0.75, 0.1553], ["Si", 0.75, 0.5, 0.1553], ["Si", 0.125, 0.125, 0.1165], ["Si", 0.375, 0.375, 0.1165], ["Si", 0.125, 0.625, 0.1165], ["Si", 0.375, 0.875, 0.1165], ["Si", 0.625, 0.125, 0.1165], ["Si", 0.875, 0.375, 0.1165], ["Si", 0.625, 0.625, 0.1165], ["Si", 0.875, 0.875, 0.1165], ["Si", 0.9965, 0.0044, 0.0776], ["Si", 0.249, 0.2522, 0.0797], ["Si", 0.0004, 0.4997, 0.077], ["Si", 0.2524, 0.7516, 0.076], ["Si", 0.4981, 0.0007, 0.0764], ["Si", 0.7503, 0.2524, 0.0756], ["Si", 0.5011, 0.5021, 0.0778], ["Si", 0.7458, 0.7528, 0.0784], ["Si", 0.1292, 0.3725, 0.0394], ["Si", 0.372, 0.1349, 0.0396], ["Si", 0.1288, 0.8879, 0.0389], ["Si", 0.3848, 0.629, 0.0379], ["Si", 0.6291, 0.386, 0.0375], ["Si", 0.8747, 0.1261, 0.0356], ["Si", 0.6174, 0.868, 0.0379], ["Si", 0.8742, 0.6309, 0.0406], ["Si", 0.0442, 0.2141, 0.0007], ["Si", 0.2105, 0.0545, 0.0014], ["Si", 0.9819, 0.777, 0.0042], ["Si", 0.2722, 0.4854, 0.0012], ["Si", 0.4833, 0.2768, 0.0009], ["Si", 0.7597, 0.9747, 0.9997], ["Si", 0.5161, 0.732, 0.9907], ["Si", 0.736, 0.5342, 0.9978], ["O", 0.0492, 0.5153, 0.8205], ["Y", 0.6986, 0.4741, 0.7331], ["Ba", 0.7418, 0.5343, 0.4593], ["Y", 0.4833, 0.0116, 0.9443], ["Y", 0.845, 0.3058, 0.6665], ["O", 0.144, 0.954, 0.7586], ["O", 0.3658, 0.8491, 0.7156], ["O", 0.8199, 0.6448, 0.5174], ["O", 0.2672, 0.7487, 0.8054], ["Y", 0.4239, 0.16, 0.8516], ["O", 0.1122, 0.4086, 0.4909], ["O", 0.8901, 0.016, 0.597], ["O", 0.7596, 0.4898, 0.6744], ["O", 0.7039, 0.7081, 0.87], ["O", 0.0363, 0.7246, 0.9649], ["Y", 0.1314, 0.9733, 0.4689], ["O", 0.3586, 0.2377, 0.9081], ["N", 0.1257, 0.6202, 0.4054], ["Ba", 0.4381, 0.7454, 0.4554], ["O", 0.7972, 0.0406, 0.7879], ["Y", 0.1765, 0.1805, 0.9124], ["O", 0.3679, 0.3508, 0.8236], ["O", 0.6152, 0.6305, 0.3992], ["Ba", 0.4556, 0.7823, 0.8589], ["Ba", 0.9285, 0.4469, 0.5532], ["O", 0.2483, 0.2945, 0.4298], ["Y", 0.6851, 0.5686, 0.9137], ["O", 0.3657, 0.3062, 0.5168], ["O", 0.6344, 0.0088, 0.5225], ["Ba", 0.3659, 0.0044, 0.647], ["Ba", 0.2131, 0.862, 0.5632], ["O", 0.3052, 0.6148, 0.5037], ["O", 0.9581, 0.7769, 0.8275], ["Ba", 0.6359, 0.1012, 0.7347], ["O", 0.6324, 0.1226, 0.4074], ["N", 0.2129, 0.541, 0.9612], ["Y", 0.8629, 0.6007, 0.841], ["N", 0.0374, 0.6507, 0.5794], ["Ba", 0.7369, 0.2283, 0.917], ["O", 0.1165, 0.3232, 0.5736], ["Y", 0.2312, 0.7517, 0.9386], ["O", 0.7676, 0.7752, 0.6067], ["Ba", 0.5317, 0.7159, 0.6806], ["O", 0.6239, 0.2158, 0.8465], ["O", 0.481, 0.0255, 0.8019], ["Y", 0.027, 0.1681, 0.6064], ["Ba", 0.5669, 0.459, 0.8264], ["O", 0.0321, 0.224, 0.6638], ["Y", 0.7622, 0.9507, 0.6439], ["O", 0.0548, 0.1484, 0.4904], ["Ba", 0.5697, 0.8194, 0.5698], ["Y", 0.175, 0.3531, 0.8304], ["O", 0.2315, 0.8198, 0.4327], ["Y", 0.6766, 0.0225, 0.8408], ["O", 0.0185, 0.8684, 0.5082], ["O", 0.2036, 0.0771, 0.5887], ["O", 0.3799, 0.3808, 0.9857], ["O", 0.1907, 0.1574, 0.8506], ["Ba", 0.8936, 0.8467, 0.9103], ["Y", 0.8999, 0.7777, 0.558], ["O", 0.5454, 0.2046, 0.9665], ["O", 0.876, 0.8787, 0.9908], ["Y", 0.2049, 0.1973, 0.5336], ["Ba", 0.9126, 0.6531, 0.6553], ["O", 0.1188, 0.1292, 0.4019], ["Ba", 0.0331, 0.9932, 0.8279], ["O", 0.7644, 0.7655, 0.4325], ["N", 0.5152, 0.0001, 0.8847], ["O", 0.2859, 0.0169, 0.506], ["O", 0.2542, 0.0336, 0.957], ["Ba", 0.6899, 0.152, 0.5779], ["O", 0.0254, 0.258, 0.9561], ["Y", 0.0248, 0.4886, 0.9359], ["O", 0.8419, 0.0596, 0.8739], ["Ba", 0.8621, 0.8057, 0.7563], ["O", 0.1367, 0.8523, 0.8915], ["O", 0.8845, 0.3405, 0.7328], ["O", 0.7762, 0.4402, 0.8711], ["O", 0.3806, 0.7879, 0.6086], ["Y", 0.3388, 0.4476, 0.9154], ["Ba", 0.4829, 0.1222, 0.4821], ["Y", 0.3459, 0.9956, 0.7574], ["O", 0.2853, 0.635, 0.8898], ["O", 0.8132, 0.2554, 0.4353], ["Ba", 0.0567, 0.161, 0.7287], ["O", 0.622, 0.3173, 0.7625], ["Ba", 0.8163, 0.2752, 0.8071], ["O", 0.8139, 0.4756, 0.9614], ["Y", 0.3101, 0.4354, 0.4746], ["O", 0.5831, 0.9901, 0.6198], ["O", 0.142, 0.3363, 0.7684], ["Y", 0.031, 0.2899, 0.4485], ["Y", 0.1358, 0.6921, 0.8498], ["O", 0.6997, 0.0061, 0.9591], ["O", 0.4812, 0.9566, 0.429], ["O", 0.9758, 0.6187, 0.8943], ["Ba", 0.243, 0.5288, 0.5735], ["O", 0.9469, 0.4747, 0.4284], ["N", 0.046, 0.6573, 0.7264], ["Y", 0.2042, 0.7619, 0.7468], ["O", 0.5179, 0.5547, 0.7308], ["O", 0.8081, 0.557, 0.7802], ["Ba", 0.8014, 0.9615, 0.4721], ["O", 0.8563, 0.2968, 0.6031], ["Y", 0.0043, 0.4891, 0.7582], ["Ba", 0.0645, 0.6499, 0.4779], ["O", 0.1457, 0.3794, 0.8958], ["O", 0.7437, 0.8325, 0.6941], ["O", 0.4711, 0.491, 0.4349], ["N", 0.4321, 0.8056, 0.9577], ["O", 0.3755, 0.1388, 0.7189], ["N", 0.6331, 0.6339, 0.978], ["Ba", 0.3795, 0.3616, 0.7442], ["O", 0.7495, 0.1361, 0.6734], ["O", 0.5191, 0.4941, 0.8967], ["O", 0.9765, 0.9616, 0.4244]]}, "structure_after_r2scan": {"lattice_angstrom": [[10.88, 0.0, 0.0], [0.0, 10.88, 0.0], [0.0, 0.0, 35.024]], "sites_fractional": [["Si", 0.0177, 0.0188, 0.3857], ["Si", 0.227, 0.234, 0.3868], ["Si", 0.0155, 0.5237, 0.3892], ["Si", 0.2101, 0.741, 0.3916], ["Si", 0.5286, 0.0191, 0.3889], ["Si", 0.7418, 0.2248, 0.3947], ["Si", 0.5107, 0.5193, 0.3898], ["Si", 0.7279, 0.7306, 0.387], ["Si", 0.1187, 0.3762, 0.3492], ["Si", 0.3791, 0.1257, 0.3518], ["Si", 0.1236, 0.8781, 0.3475], ["Si", 0.3674, 0.6333, 0.3531], ["Si", 0.6279, 0.372, 0.3545], ["Si", 0.8717, 0.1266, 0.3497], ["Si", 0.6274, 0.8777, 0.3488], ["Si", 0.8731, 0.6246, 0.3491], ["Si", 0.9975, 0.2502, 0.3104], ["Si", 0.2543, 0.0017, 0.311], ["Si", 0.9976, 0.7505, 0.3105], ["Si", 0.2504, 0.5022, 0.3122], ["Si", 0.502, 0.2526, 0.3125], ["Si", 0.7522, 0.9998, 0.3102], ["Si", 0.4971, 0.7498, 0.3118], ["Si", 0.7482, 0.4961, 0.3118], ["Si", 0.125, 0.125, 0.2718], ["Si", 0.375, 0.375, 0.2718], ["Si", 0.125, 0.625, 0.2718], ["Si", 0.375, 0.875, 0.2718], ["Si", 0.625, 0.125, 0.2718], ["Si", 0.875, 0.375, 0.2718], ["Si", 0.625, 0.625, 0.2718], ["Si", 0.875, 0.875, 0.2718], ["Si", 0.0, 0.0, 0.233], ["Si", 0.25, 0.25, 0.233], ["Si", 0.0, 0.5, 0.233], ["Si", 0.25, 0.75, 0.233], ["Si", 0.5, 0.0, 0.233], ["Si", 0.75, 0.25, 0.233], ["Si", 0.5, 0.5, 0.233], ["Si", 0.75, 0.75, 0.233], ["Si", 0.125, 0.375, 0.1941], ["Si", 0.375, 0.125, 0.1941], ["Si", 0.125, 0.875, 0.1941], ["Si", 0.375, 0.625, 0.1941], ["Si", 0.625, 0.375, 0.1941], ["Si", 0.875, 0.125, 0.1941], ["Si", 0.625, 0.875, 0.1941], ["Si", 0.875, 0.625, 0.1941], ["Si", 0.0, 0.25, 0.1553], ["Si", 0.25, 0.0, 0.1553], ["Si", 0.0, 0.75, 0.1553], ["Si", 0.25, 0.5, 0.1553], ["Si", 0.5, 0.25, 0.1553], ["Si", 0.75, 0.0, 0.1553], ["Si", 0.5, 0.75, 0.1553], ["Si", 0.75, 0.5, 0.1553], ["Si", 0.125, 0.125, 0.1165], ["Si", 0.375, 0.375, 0.1165], ["Si", 0.125, 0.625, 0.1165], ["Si", 0.375, 0.875, 0.1165], ["Si", 0.625, 0.125, 0.1165], ["Si", 0.875, 0.375, 0.1165], ["Si", 0.625, 0.625, 0.1165], ["Si", 0.875, 0.875, 0.1165], ["Si", 0.9972, 0.0016, 0.0777], ["Si", 0.2516, 0.2491, 0.0791], ["Si", 0.0026, 0.4968, 0.0768], ["Si", 0.2535, 0.7495, 0.076], ["Si", 0.4994, 0.9973, 0.0761], ["Si", 0.7519, 0.2491, 0.0756], ["Si", 0.5036, 0.4999, 0.0774], ["Si", 0.7484, 0.7483, 0.0779], ["Si", 0.1283, 0.3664, 0.0387], ["Si", 0.3732, 0.1285, 0.0389], ["Si", 0.1283, 0.8829, 0.0393], ["Si", 0.3825, 0.6232, 0.0373], ["Si", 0.6297, 0.3796, 0.0373], ["Si", 0.8728, 0.1194, 0.0352], ["Si", 0.6159, 0.8602, 0.0377], ["Si", 0.8767, 0.6255, 0.0398], ["Si", 0.0446, 0.2029, 0.0003], ["Si", 0.2106, 0.0457, 0.0017], ["Si", 0.9832, 0.7732, 0.0036], ["Si", 0.2721, 0.4751, 0.0], ["Si", 0.4856, 0.2689, 0.0001], ["Si", 0.7587, 0.9654, 0.9988], ["Si", 0.5177, 0.7206, 0.9886], ["Si", 0.7392, 0.5245, 0.9979], ["O", 0.0513, 0.485, 0.8193], ["Y", 0.7043, 0.442, 0.7307], ["Ba", 0.749, 0.536, 0.4597], ["Y", 0.4816, 0.0019, 0.9433], ["Y", 0.8517, 0.2721, 0.6647], ["O", 0.1522, 0.92, 0.7572], ["O", 0.3707, 0.8201, 0.7132], ["O", 0.8271, 0.6704, 0.5141], ["O", 0.2721, 0.7141, 0.8037], ["Y", 0.4265, 0.1327, 0.8508], ["O", 0.1173, 0.4089, 0.4901], ["O", 0.9022, 0.9746, 0.5948], ["O", 0.7679, 0.4562, 0.6714], ["O", 0.7103, 0.6813, 0.8697], ["O", 0.0407, 0.7251, 0.9641], ["Y", 0.1448, 0.9697, 0.4687], ["O", 0.3621, 0.2133, 0.9069], ["N", 0.1251, 0.6201, 0.4029], ["Ba", 0.4437, 0.747, 0.4571], ["O", 0.8039, 0.0157, 0.7859], ["Y", 0.1785, 0.1581, 0.9114], ["O", 0.372, 0.3206, 0.8206], ["O", 0.6162, 0.6287, 0.3977], ["Ba", 0.4618, 0.7525, 0.8626], ["Ba", 0.9548, 0.4304, 0.5557], ["O", 0.2484, 0.2946, 0.4287], ["Y", 0.6878, 0.5433, 0.9134], ["O", 0.3787, 0.2941, 0.5157], ["O", 0.6404, 0.9833, 0.5233], ["Ba", 0.3722, 0.9841, 0.6513], ["Ba", 0.2412, 0.839, 0.5608], ["O", 0.3167, 0.6084, 0.5025], ["O", 0.9614, 0.7458, 0.8254], ["Ba", 0.6441, 0.0754, 0.7338], ["O", 0.6299, 0.1244, 0.4048], ["N", 0.2091, 0.5239, 0.9596], ["Y", 0.8673, 0.5719, 0.8408], ["N", 0.0589, 0.6389, 0.5785], ["Ba", 0.7436, 0.2034, 0.9168], ["O", 0.1287, 0.297, 0.5744], ["Y", 0.2288, 0.7331, 0.937], ["O", 0.78, 0.7437, 0.6063], ["Ba", 0.5349, 0.681, 0.6752], ["O", 0.6272, 0.1909, 0.8446], ["O", 0.4909, 0.9983, 0.8], ["Y", 0.0358, 0.1352, 0.6046], ["Ba", 0.5715, 0.4267, 0.8265], ["O", 0.0335, 0.1775, 0.6629], ["Y", 0.7678, 0.9155, 0.6432], ["O", 0.0761, 0.1454, 0.4911], ["Ba", 0.588, 0.7789, 0.5675], ["Y", 0.18, 0.3244, 0.829], ["O", 0.2386, 0.8146, 0.4317], ["Y", 0.678, 0.9978, 0.8398], ["O", 0.0451, 0.8618, 0.5097], ["O", 0.219, 0.0511, 0.5882], ["O", 0.3822, 0.3736, 0.9847], ["O", 0.195, 0.1308, 0.8496], ["Ba", 0.8936, 0.8226, 0.9091], ["Y", 0.9214, 0.7752, 0.5622], ["O", 0.5465, 0.1975, 0.9651], ["O", 0.8743, 0.8704, 0.9893], ["Y", 0.2253, 0.1783, 0.5353], ["Ba", 0.9229, 0.6226, 0.6562], ["O", 0.1192, 0.1292, 0.4004], ["Ba", 0.0407, 0.9629, 0.8281], ["O", 0.772, 0.7576, 0.4301], ["N", 0.5196, 0.9783, 0.8842], ["O", 0.3041, 0.0025, 0.5045], ["O", 0.2512, 0.0195, 0.957], ["Ba", 0.6931, 0.1207, 0.5813], ["O", 0.0249, 0.2391, 0.9547], ["Y", 0.0257, 0.4607, 0.9348], ["O", 0.8477, 0.0373, 0.8717], ["Ba", 0.8705, 0.7761, 0.7563], ["O", 0.1388, 0.8288, 0.8881], ["O", 0.8859, 0.3079, 0.7299], ["O", 0.7783, 0.4138, 0.8719], ["O", 0.3978, 0.7072, 0.6027], ["Y", 0.3397, 0.4267, 0.915], ["Ba", 0.5019, 0.1109, 0.4823], ["Y", 0.3533, 0.9626, 0.7567], ["O", 0.2865, 0.6114, 0.889], ["O", 0.813, 0.258, 0.4339], ["Ba", 0.0555, 0.1254, 0.7299], ["O", 0.6246, 0.2893, 0.7604], ["Ba", 0.8236, 0.2468, 0.8077], ["O", 0.8169, 0.4624, 0.9618], ["Y", 0.3164, 0.4269, 0.4753], ["O", 0.5839, 0.9421, 0.6201], ["O", 0.1422, 0.303, 0.7675], ["Y", 0.0356, 0.2856, 0.4499], ["Y", 0.1396, 0.6625, 0.8485], ["O", 0.6968, 0.9949, 0.9582], ["O", 0.4804, 0.9557, 0.4273], ["O", 0.9809, 0.5936, 0.8935], ["Ba", 0.2708, 0.5232, 0.5771], ["O", 0.9506, 0.4709, 0.4281], ["N", 0.0495, 0.6246, 0.7253], ["Y", 0.2113, 0.7277, 0.7455], ["O", 0.5213, 0.5167, 0.7233], ["O", 0.8109, 0.5224, 0.7795], ["Ba", 0.8191, 0.9186, 0.4792], ["O", 0.869, 0.2634, 0.6006], ["Y", 0.006, 0.4574, 0.7573], ["Ba", 0.0738, 0.6443, 0.4792], ["O", 0.1492, 0.3552, 0.8942], ["O", 0.7574, 0.7978, 0.6922], ["O", 0.472, 0.4878, 0.4339], ["N", 0.432, 0.7911, 0.9555], ["O", 0.3846, 0.1028, 0.7164], ["N", 0.6348, 0.6224, 0.9775], ["Ba", 0.3859, 0.3306, 0.7428], ["O", 0.7432, 0.1086, 0.6665], ["O", 0.5181, 0.4795, 0.8953], ["O", 0.9799, 0.9625, 0.4264]]}, "definitions": "The barrier for holes is the channel's valence edge less the insulator's, and that for electrons is the insulator's conduction edge less the channel's. By our own rule, the glass's valence edge passes over one filled level for every 20 anions, which in oxides usually puts it 0.2 to 0.7 eV under the highest, and with nitrogen can put it further. Its conduction edge passes over up to as many empty levels that are spread over fewer than ten atoms.", "run_times": ["r²SCAN and HSE06 on the channel's crystal in our DFT code (8 atoms): 26 s on 16 vCPUs (Intel Xeon).", "melt, quench and vibrations of the glass with PET-MAD, 6 runs (92 atoms): 1,623 to 1,756 s each on 4 vCPUs (AMD EPYC).", "r²SCAN relaxation of the glass in our DFT code, 6 runs (92 atoms): 208 to 946 s each on 16 vCPUs (AMD EPYC, Intel Xeon).", "levels of the glass in our DFT code, once with HSE06 and twice with dielectric-dependent PBE0, 6 runs (92 atoms): 275 to 505 s each on 16 vCPUs (AMD EPYC, Intel Xeon).", "melt and quench of the insulator on the channel with PET-MAD, 10 runs (204 atoms): 777 to 1,339 s each on 16 vCPUs (AMD EPYC).", "r²SCAN relaxation of the stack in our DFT code, 10 runs (204 atoms): 144 to 577 s each on 16 vCPUs (AMD EPYC, Intel Xeon)."]}